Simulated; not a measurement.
{"formula": "Ba2MgIr4Si4", "space_group": "Cmcm", "property": "optical response and colour of a metal", "method": {"name": "r²SCAN", "program": "dft", "known_error": "In our tests on 21 metals, its reflectance near 633 nm missed the measured one by 4 percentage points in the median, but by 19 to 28 in copper, TiN and AuAl₂, and in an earlier test by 38 in VN."}, "notes": ["The spectrum is that of independent particles, without local fields or spin–orbit coupling. The free electrons' damping isn't calculated, but taken as 0.1 eV. The transitions between bands are smeared by 0.1 eV, and their lifetimes, which would smooth peaks and dips, are left out.", "A reflectance is a flat surface's at normal incidence, and the colour is that of its mirror reflection in daylight. They and ε are means over polarisations. The film is free-standing and has that mean ε, and the sunlight is AM1.5G. The sphere is far smaller than the wavelength, and a value for a range is a mean over photon energy.", "The lowest plasmon is taken as the first energy at which ε₁ rises through zero with an ε₂ under 2, or under 5 if that zero is sharp. The strongest peak of energy loss can lie far higher. Over 8 eV ε₁ often grazes zero, so the plasmon can be many eV wide, and another zero could have counted. Its energy hasn't been tested against measurement."], "structure": {"cell": {"a": 10.83, "b": 7.104, "c": 11.341}, "sites": [["Ba", "8e", 0.2017, 0, 0], ["Mg", "4c", 0, 0.0252, 0.25], ["Ir", "8f", 0, 0.3206, 0.6274], ["Ir", "8g", 0.1314, 0.3711, 0.25], ["Si", "8f", 0, 0.3502, 0.0785], ["Si", "8g", 0.1837, 0.7057, 0.25]], "relaxed_in": "r²SCAN", "starting_structure": "a guess, made by putting other elements into another crystal's structure, and relaxing or resizing it with learned potentials"}, "values": {"unscreened_plasma_energy_of_free_electrons_eV": 2.22, "least_unscreened_plasma_energy_over_polarisations_eV": 1.01, "polarisation_of_plasmon_and_onset": "along c", "lowest_plasmon_eV": 14.33, "interband_onset_eV": null, "reflectance_percent": {"450 nm": 41, "550 nm": 43, "633 nm": 45, "650 nm": 46}, "permittivity_at_633_nm": {"ε1": 4.6, "ε2": 15}, "interband_ε2": {"0.5 eV": 57, "0.75 eV": 23, "1 eV": 11, "1.25 eV": 13, "1.5 eV": 13, "2 eV": 15, "3 eV": 9.7, "5 eV": 7.4}, "colour_CIELAB": {"L*": 71, "a*": 1, "b*": 3, "C*": 3}, "sunlight_absorbed_by_an_opaque_piece_percent": 54, "daylight_through_a_10_nm_film_percent": 33, "width_of_hyperbolic_range_eV": 0.0, "absorption_of_a_small_sphere_in_water_um2_per_um3": {"400 to 700 nm": 16, "700 to 1350 nm": 7.2}, "mean_interband_ε2_from_800_to_2500_nm": 20}, "ground_state": {"method": "r²SCAN", "program": "dft", "energy_above_hull_meV_per_atom": 15, "magnetic_order": "none"}, "notes_on_the_results": {"notes": ["The free electrons' plasma energy is 2.22 eV (2.5 along a, 1.0 along b and 2.7 along c). The plasmon is given for light polarised along c, where the crystal conducts best. That polarisation's ε₁ first rises through zero at 1.07 eV, but with an ε₂ of 11 that is too damped to count as a plasmon. The lowest zero that is sharp, or has little loss, is the plasmon at 14.33 eV.", "Up to 8 eV, the mean ε₂ of the transitions between bands has a local peak of 17 at 1.8 eV. For light polarised along c, the ε₂ of the transitions between bands is already over 1 at 0.3 eV, the lowest energy that is looked at, so no onset is given. A clear window, in which it stays under 1 just above the plasmon, is looked for only where the plasmon lies under 5 eV.", "At 633 nm, depending on the polarisation, it reflects 44% along a, 43% along b and 48% along c, a contrast of 6 points by the unrounded values.", "Between 0.5 and 5 eV, a small sphere of it in water absorbs with its most prominent peak at 1.00 eV, where its cross-section for each volume is 8.6 μm² per μm³ and ε is −3.0 + 10i for the polarisation that absorbs most. By 5 eV that cross-section has risen further, to 48. The sphere's plasmon needs ε₁ near −3.5 and a small ε₂.", "From 0.3 eV, the lowest energy that is looked at, to 1.07 eV, ε₁ is negative for one polarisation and positive for another, and that is the widest of several such stretches. But to count as hyperbolic it has to be larger in size than ε₂ in both, and no such range is 0.05 eV wide. Within that stretch it comes nearest at 0.36 eV, where ε is −22 + 101i along a, 23 + 39i along b and −73 + 124i along c."]}, "run_times": {"this_property": ["r²SCAN single point with independent-particle optics (22 atoms, 144 k-points, 72-point k-mesh for the optics, 300 bands, k·p interpolation between the k-points): 43 s on 16 vCPUs (AMD EPYC)."]}}